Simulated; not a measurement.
{"material": "amorphous W₅₅Mo₄₅", "nominal_atomic_percent": {"Mo": 45.0, "W": 55.0}, "how_its_cells_were_made": "The learned potential PET-MAD-S 1.6 cooled 6 melts of about 100 atoms (starting temperature 2700 to 3100 K) at 22 to 73 K/ps, with its pressure corrected to DFT's, to 45% of their starting temperature, and then to 300 K in a few ps. VASP, in r²SCAN at one k-point, without spin, then relaxed each glass's atoms and volume at 0 K. So fast a quench leaves more disorder than a real glass has, and the composition may really crystallise or unmix.", "cell": "Number 3 of 4. One cell's values scatter about the glass's.", "atoms_in_the_cell": {"Mo": 45, "W": 55}, "structure": {"method": "A learned potential's quench, relaxed in r²SCAN by VASP.", "cubic_cell_side_angstrom": 11.769, "positions_angstrom": {"Mo": [[2.25, 4.24, 7.5], [9.71, 8.17, 2.62], [5.73, 0.43, 6.19], [9.4, 6.5, 7.88], [9.23, 7.76, 5.17], [0.76, 1.51, 1.71], [4.55, 5.69, 7.0], [7.3, 6.31, 3.24], [10.23, 0.97, 6.7], [5.43, 7.36, 11.0], [7.66, 3.83, 3.02], [3.49, 2.34, 9.24], [2.18, 8.96, 5.03], [5.32, 0.5, 8.73], [8.39, 2.83, 0.31], [5.04, 3.07, 7.23], [1.12, 4.28, 0.8], [3.09, 6.97, 9.29], [7.95, 10.32, 5.7], [8.65, 9.04, 8.07], [9.57, 10.43, 10.52], [3.09, 8.3, 0.29], [8.69, 4.27, 9.92], [0.82, 9.54, 10.74], [0.01, 0.31, 10.86], [4.61, 0.41, 11.1], [11.18, 10.53, 1.45], [2.09, 6.58, 6.0], [11.32, 8.47, 6.63], [3.61, 11.55, 4.59], [1.0, 11.48, 6.27], [11.12, 0.97, 3.91], [11.3, 9.89, 4.51], [11.24, 5.48, 6.04], [9.03, 5.48, 0.87], [6.79, 7.36, 5.99], [6.18, 9.85, 7.59], [9.9, 2.99, 4.94], [6.98, 5.0, 8.09], [2.08, 1.82, 11.37], [8.1, 11.73, 8.23], [7.89, 2.6, 7.52], [10.45, 3.33, 2.15], [8.33, 1.39, 2.72], [9.91, 0.81, 0.84]], "W": [[3.59, 10.69, 7.09], [10.88, 8.21, 9.35], [11.11, 2.99, 11.06], [3.49, 5.65, 0.22], [2.35, 10.87, 0.44], [6.38, 2.7, 10.02], [5.06, 4.66, 2.6], [1.1, 6.91, 11.23], [3.74, 9.36, 2.82], [2.21, 11.56, 9.2], [10.83, 5.59, 10.47], [6.04, 1.99, 1.42], [8.52, 4.99, 5.86], [10.65, 3.79, 8.0], [10.31, 8.18, 0.15], [7.58, 7.79, 0.79], [6.51, 4.95, 0.27], [1.68, 4.27, 9.99], [9.88, 5.49, 3.63], [4.09, 8.15, 7.09], [5.0, 2.22, 4.17], [5.39, 9.94, 0.79], [5.12, 7.24, 1.83], [0.18, 7.16, 4.19], [3.27, 4.23, 4.9], [0.57, 6.25, 8.34], [2.98, 3.2, 2.19], [4.61, 4.84, 9.55], [1.6, 8.99, 8.08], [0.54, 2.75, 6.06], [0.99, 8.6, 2.04], [6.19, 11.41, 3.37], [0.69, 4.14, 3.64], [4.53, 6.92, 4.43], [6.22, 7.42, 8.61], [1.46, 11.03, 3.16], [11.45, 6.2, 1.62], [11.04, 10.87, 8.35], [6.91, 8.87, 3.25], [3.82, 0.58, 2.0], [6.76, 9.79, 10.27], [4.03, 9.64, 9.78], [2.47, 6.32, 2.72], [9.06, 10.79, 3.53], [2.08, 1.73, 4.17], [7.37, 0.5, 11.16], [5.18, 9.58, 5.11], [6.09, 4.51, 5.2], [7.75, 1.5, 5.19], [4.3, 3.19, 11.73], [0.56, 1.78, 8.61], [9.54, 1.51, 9.61], [2.99, 1.55, 6.74], [8.21, 10.34, 1.05], [8.33, 7.07, 10.21]]}}, "density": {"method": "The volume that VASP's r²SCAN gave after the learned potential's quench.", "known_error": "Against 31 measured amorphous metals it was 3% high on average, and its root-mean-square error in a change was 9%.", "g_per_cm3": 14.7}, "resistivity": {"method": "Calculated by the Kubo–Greenwood formula, in r²SCAN without spin, by our plane-wave PAW DFT code, at 500 eV on a shifted 3×3×3 mesh. The formula's delta function is broadened to a half-width of 0.1 eV at 1/e of its height. The conductivity is averaged over the axes. The structure is VASP's relaxed one, with no thermal motion, so the temperature enters only by the Fermi function. Spin–orbit coupling, localisation beyond the cell, and a real sample's impurities, voids and surfaces are left out.", "known_error": "It narrowly missed our bar on 93 measured amorphous metals with under 40% of Mn, Fe and Co. It was about 10% low on average, and the root-mean-square error of the logarithm was 26% (32% among films), against 53% for one constant. By a split made afterwards, the 71 that are based on transition metals give 21% against 28%, with 83% of clearly different pairs in the right order, where our bar is 85%. All ten that measure over 300 µΩ cm came out at 0.4 to 0.7 of that. Only one of the 93 held nitrogen, and none was a boride or phosphide of an early transition metal.", "cautions": ["Some of these results are doubtful; see the notes after them."], "at_300_k_microohm_cm": 110.0, "at_other_broadenings_microohm_cm": {"0.05 eV": 109.0, "0.2 eV": 110.0, "0.4 eV": 107.0}, "notes_on_the_results": {"cautions": ["In this cell, Bragg reflections are stronger than in most of our glasses, and such partial order can lower the resistivity.", "Among the checked alloys that were calculated at 100 to 200 µΩ cm, one constant did as well as this method (22%), so a small difference from another such alloy may not be real."]}}, "density_of_states": {"method": "Our sums over the same levels, in r²SCAN without spin, by our plane-wave PAW DFT code, each broadened by exp(−x²/s²) with s = 0.15 eV, and counting both spins.", "known_error": "It wasn't checked against measurements. A measured Sommerfeld coefficient is larger than the bare one, by the electrons' coupling to vibrations and spins.", "at_the_fermi_level_per_ev_and_atom": 0.76}, "run_times": ["r²SCAN ground state and Kubo–Greenwood sums in our DFT code (100 atoms): 348 s on 16 vCPUs (AMD EPYC)."]}